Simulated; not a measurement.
{"formula": "Cs2UO2Br4", "space_group": "P2_1/c", "property": "Seebeck coefficient against doping and temperature", "of": {"carriers": "electrons"}, "method": {"name": "Boltzmann equation at a constant relaxation time, on HSE06's bands with spin–orbit coupling, as our own script fitted them to its levels and r²SCAN's", "program": "The DFT code and BoltzTraP2 26.3.1", "known_error": "In our only tests with gaps over 1 eV in r²SCAN, on three oxides and TiCoSb, whose gaps reach 2.2 eV, it fell short of all 14 measured coefficients, typically by a third."}, "notes": ["BoltzTraP2 interpolated the bands from 52 k-points that symmetry leaves distinct, and misses further points near the edges by about 2 meV.", "Each mass is that of one parabolic band with as many electrons and the same conductivity or Seebeck coefficient.", "The values without an axis are for grains of all orientations side by side. In so low a symmetry the axes are the conductivity's principal ones, which are found anew at each doping and temperature.", "While one sign of carrier conducts, the coefficient depends on how the relaxation time changes with energy, and not on its length. The second set of values has scattering in proportion to the density of states, which in doped crystals missed measurements by more, nearly always falling short, and sometimes had the wrong sign.", "The highest power factor is sought among the dopings of 10¹⁷ to 10²¹ per cm³ that give the coefficient the carriers' own sign, and leave the Fermi level within 0.5 eV of the gap.", "Doping only moves the Fermi level in the static crystal's bands, which is crude at 10²¹ per cm³. Phonon drag and polarons are left out, and whether the crystal can be so doped or so heated isn't calculated.", "The remaining notes are on the crystal's structure and ground state.", "Where empty 5f levels set the gap, that in r²SCAN+rVV10 can be far narrower than a hybrid functional's, and we haven't tested it against measurement.", "With spin–orbit coupling a gap in r²SCAN+rVV10 is usually too narrow, so it needn't be nearer the real one than the gap without."], "caution": "Some of these results are doubtful; see the notes after them.", "structure": {"cell": {"a": 6.372, "b": 9.68, "c": 9.862, "beta": 104.24}, "sites": [["Cs", "4e", 0.3258, 0.1186, 0.6628], ["U", "2a", 0, 0, 0], ["O", "4e", 0.2134, 0.1002, 0.963], ["Br", "4e", 0.1571, 0.0602, 0.2869], ["Br", "4e", 0.2576, 0.7404, 0.5279]], "relaxed_in": "r²SCAN+rVV10", "starting_structure": "a measured one from the Crystallography Open Database"}, "values": {"net_doping_per_cm3": [1e+18, 1e+19, 1e+20, 1e+21], "seebeck_coefficient_microvolt_per_K": {"300 K": [-755, -557, -357, -148], "600 K": [-763, -564, -365, -156], "900 K": [-770, -572, -372, -165]}, "seebeck_coefficient_with_scattering_by_density_of_states_microvolt_per_K": {"300 K": [-771, -572, -373, -170], "600 K": [-781, -583, -383, -176], "900 K": [-786, -588, -388, -182]}, "seebeck_coefficient_by_axis_microvolt_per_K": {"best conducting": {"300 K": [-753, -554, -355, -146], "600 K": [-761, -562, -363, -154], "900 K": [-768, -570, -370, -162]}, "second": {"300 K": [-764, -566, -366, -158], "600 K": [-769, -571, -372, -163], "900 K": [-776, -578, -379, -172]}, "third": {"300 K": [-752, -554, -354, -144], "600 K": [-761, -563, -363, -154], "900 K": [-770, -571, -372, -165]}}, "conductivity_over_relaxation_time_1e18_per_ohm_m_s": {"300 K": [0.00016, 0.0016, 0.016, 0.14], "600 K": [8.3e-05, 0.00083, 0.0082, 0.071], "900 K": [5.3e-05, 0.00053, 0.0053, 0.046]}, "conductivity_over_relaxation_time_by_axis_1e18_per_ohm_m_s": {"best conducting": {"300 K": [0.00031, 0.0031, 0.03, 0.26], "600 K": [0.00015, 0.0015, 0.015, 0.13], "900 K": [9.8e-05, 0.00098, 0.0097, 0.084]}, "second": {"300 K": [0.00011, 0.0011, 0.011, 0.095], "600 K": [5.9e-05, 0.00059, 0.0058, 0.051], "900 K": [3.9e-05, 0.00039, 0.0038, 0.034]}, "third": {"300 K": [7.3e-05, 0.00073, 0.0072, 0.061], "600 K": [3.6e-05, 0.00036, 0.0036, 0.031], "900 K": [2.3e-05, 0.00023, 0.0023, 0.02]}}, "fermi_level_above_the_conduction_band_bottom_eV": {"300 K": [-0.21, -0.15, -0.09, -0.02], "600 K": [-0.43, -0.31, -0.19, -0.07], "900 K": [-0.67, -0.49, -0.31, -0.12]}, "conductivity_mass_in_electron_masses": {"300 K": [170, 170, 170, 200], "600 K": [340, 340, 350, 400], "900 K": [530, 530, 530, 610]}, "seebeck_mass_in_electron_masses": {"300 K": [7.6, 7.6, 7.4, 6.0], "600 K": [4.0, 4.0, 4.0, 3.2], "900 K": [2.8, 2.8, 2.8, 2.3]}, "highest_power_factor_over_relaxation_time_1e10_W_per_m_K2_s": {"300 K": 0.35, "600 K": 0.19, "900 K": 0.13}, "doping_at_that_power_factor_per_cm3": {"300 K": 6e+20, "600 K": 6e+20, "900 K": 6e+20}, "seebeck_coefficient_at_that_power_factor_microvolt_per_K": {"300 K": -203, "600 K": -207, "900 K": -208}, "gap_of_these_bands_eV": 3.11}, "ground_state": {"method": "r²SCAN+rVV10", "program": "dft", "energy_above_hull_meV_per_atom": 0, "magnetic_order": "none"}, "notes_on_the_results": {"notes": ["The electrons are so heavy that they may hop rather than move in bands, which the calculation assumes.", "The bands are r²SCAN's, corrected by a fit to HSE06's own levels at 39 k-points. Near the edges the fit misses a point that is left out of it by about 7 meV, on average.", "The bands have a gap of 3.11 eV, against a gap of 1.96 eV in r²SCAN with spin–orbit coupling. HSE06 places f bands only roughly, so these results would be unreliable if the narrow f bands of U lay near a band edge, which this calculation doesn't tell.", "Within 0.3 eV of their bottom, the conduction bands have minima at the zone-boundary point k = (0, 0.5, 0.5) (one valley), at the zone-boundary point k = (0.5, 0.5, 0) (one valley, 0.02 eV higher), at Γ (one valley, 0.21 eV higher) and at the zone-boundary point k = (0, 0.5, 0.5) (one valley, 0.22 eV higher). Here k is in the reciprocal axes of the conventional cell. Near the valence band's top the fit misses one of HSE06's own levels by 29 meV. Valleys with a barrier of under 15 meV between them count as one.", "The electrons are so heavy that their band is probably the f band of U, so these values are unreliable."]}, "run_times": {"this_property": ["r²SCAN single point (18 atoms, 20 k-points): 13 s on 4 vCPUs (AMD EPYC).", "r²SCAN single point (18 atoms, 60 k-points): 12 s on 16 vCPUs (AMD EPYC).", "r²SCAN single point with band energies (18 atoms, 20 k-points, bands at 75 k-points): 27 s on 16 vCPUs (AMD EPYC).", "r²SCAN single point with band energies (18 atoms, 20 k-points, bands at 10 k-points): 28 s on 4 vCPUs (AMD EPYC).", "r²SCAN+SOC single point with band energies, 4 runs (18 atoms, 20 k-points): from 23 s (bands at 4 k-points) to 45 s (bands at 28 k-points) on 16 vCPUs, summing to 2.2 min.", "Gaussian-process model of a hybrid's correction to the bands, 4 runs: 1 to 2 s each on 4 vCPUs (Intel Xeon), summing to 5 s.", "HSE06+SOC single point with band energies, 3 runs (18 atoms, 6 k-points, light settings): from 3.5 min (bands at 5 k-points) to 33 min (bands at 18 k-points) on 32 vCPUs (AMD EPYC), summing to 52 min.", "BoltzTraP2, band interpolation and Boltzmann transport (18 atoms, 24 bands, 52 irreducible k-points): 4 s on 4 vCPUs (Intel Xeon).", "BoltzTraP2, band interpolation and search for valleys (18 atoms, 24 bands, 52 irreducible k-points): 3 s on 4 vCPUs (Intel Xeon).", "Together these used 28 vCPU-hours."]}}